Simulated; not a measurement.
{"formula": "Sr5Pd2Au", "space_group": "I4/mcm", "property": "Bader charges", "method": {"name": "r²SCAN, with Bader's analysis of an all-electron density by linearised augmented plane waves (LAPW), on the structure that was relaxed by PAW", "program": "The DFT code, after a first analysis in the DFT code", "known_error": "LAPW is used since a first analysis by PAW showed a very flat density between the atoms. There a small change of the density can create, remove or multiply the electrons outside the atoms, and the DFT code warns that even a small error or strain can change an atom's charge by over 1 e. We give no figure for LAPW's own error, and these values are for one functional, one volume and one k-mesh, and for its default basis. A larger basis can still change or remove a faint maximum."}, "notes": ["A Bader charge is not an oxidation state: in a salt it's usually smaller, and in an alloy it also counts how the atoms share the space.", "Our own script averages the atoms' charges, and gives any maximum of the density on a bond between two like atoms of a non-metal or metalloid to those atoms.", "Electrons between the atoms, as in an electride, count as an atom's unless the density has a maximum there.", "The values leave out spin–orbit coupling."], "structure": {"cell": {"a": 8.14, "c": 15.428}, "sites": [["Sr", "4c", 0, 0, 0], ["Sr", "16l", 0.1716, 0.6716, 0.1388], ["Pd", "8h", 0.3791, 0.8791, 0], ["Au", "4a", 0, 0, 0.25]], "relaxed_in": "r²SCAN", "starting_structure": "a calculated one from the Alexandria database"}, "values": {"mean_charges_e": {"Sr": 1.17, "Pd": -1.77, "Au": -2.24}, "mean_basin_volumes_Å3": {"Sr": 24.2, "Pd": 38.4, "Au": 55.5}, "electrons_outside_the_atoms_per_formula_unit": 0.09}, "ground_state": {"method": "r²SCAN", "program": "dft", "energy_above_hull_meV_per_atom": 10, "magnetic_order": "none"}, "notes_on_the_results": {"notes": ["The density has maxima away from the nuclei, whose 0.09 electrons per formula unit belong to no atom.", "Those maxima are faint: on the way to a nearby nucleus the density falls by at most 0.65%. The charges of a formula unit's atoms add up to the electrons outside the atoms, and so depend on them too.", "No other run in this record confirms LAPW's figures."]}, "run_times": {"this_property": ["r²SCAN single point with Bader charges (16 atoms, 200 k-points): 12 s on 16 vCPUs (AMD EPYC).", "r²SCAN all-electron LAPW single point with Bader charges (16 atoms, 200 k-points): 4.5 min on 4 vCPUs (Intel Xeon).", "Together these used 21 vCPU-minutes."]}}